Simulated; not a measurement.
{"film": "amorphous In–Zn oxide (In:Zn = 1:3)", "defect": "an oxygen vacancy", "method": "Plane-wave PAW DFT in VASP 6.6.1, with the potentials In_d, Ga_d_GW, Zn, O and H, at 450 eV, in a periodic amorphous cell of about 72 metal atoms, made self-consistent at the one k-point (¼, ¼, ¼). Each run begins with a rough one in PBEsol, which in a charged cell gives a BRMIX warning, as it starts from neutral atoms. Every run is a single point at a structure that r²SCAN relaxed in our DFT code, in a cell that a learned potential had quenched. A defect's structure is a minimum from a search about one site. It needn't be the lowest there, nor its charge the stable one. The cell has one defect for about 100 O, and a uniform background cancels any charge. Its O are matched to the perfect film's by the least movement, which also names any vacant site, and a distance from the defect is from the nearest of that site and its H. The O K edge is the absorption of X-rays by one O's 1s electron, in the dipole approximation, as the mean of three polarisations. The cell is made self-consistent, without spin, with a whole 1s electron or half of one taken from that O and from the cell, in the meta-GGA r²SCAN or LAK. With that density held, the empty levels are found at four special k-points. A line's energy is its level, plus the cost in total energy of the whole hole in the same functional, plus one constant for each method, which puts crystalline ZnO's highest peak at 537.6 eV, the median of seven published spectra, which span 1.1 eV. Lines are Gaussians, 1 eV wide at half height, and there are no vibrations or excitations of a second electron. Everything is for 528 to 548 eV. The edge is where the cross-section first reaches 0.25 Mb, the mean energy is weighted by it, and a peak is a maximum that stands out by 3% of the highest. An initial-state shift is the depth of r²SCAN's 1s level with no hole, less the mean in the perfect cell. For that, the levels of the half of the atoms that lie furthest from the defect are aligned with the perfect cell's. The O is the hydroxyl's, or at a vacancy the one within 4 Å whose level the vacancy changes most, up or down. It's compared with the O at the same site of the perfect film. A film's spectrum would be the mean over all its O. The initial-state shifts aren't corrected for the charged defect's periodic images or background. In, Ga and Zn count as bonded to O within 2.65, 2.35 and 2.5 Å, and to H within 2.45, 2.2 and 2.25, and H to O within 1.3.", "film's_making": "The film is modelled by 7 cubic, periodic and stoichiometric cells of 153 atoms, with no surface and no hydrogen of their own. A learned potential cooled each from a melt, at 30 K/ps from 1,900 to 700 K, at no pressure. Most compositions were cooled more slowly, but those like this one then tend to crystallise. 3 more of this film's cells were dropped for beginning to crystallise. r²SCAN relaxed the cells to zero pressure, though a cube keeps a shear stress of about 1 GPa, and aged them: it put a vacancy (neutral, and +2) or a proton at each O, or a hydride beside each metal atom, relaxed, undid that and relaxed again, and kept any form that was over 0.04 eV lower with no O–O or metal–metal bond. A wider search can still find lower ones. A sputtered or ALD film isn't made so, and its structure may differ.", "known_errors": "At three sites in r²SCAN with a whole hole, a 3×3×3 mesh in place of the four k-points changed the cross-section by 1% on average, and moved the edge and peaks by at most 0.1 eV, though a faint peak can come or go. No larger cell was tried, and no second code has repeated a spectrum.", "lab_check": "Six measured peaks of crystalline β-Ga₂O₃, In₂O₃ and Mg(OH)₂ were compared with our nearest ones. On the scale that we had fixed beforehand, from the highest peaks of ZnO and MgO, r²SCAN's with a whole hole were 1.0 eV off on average, or 30% of the peaks' spacing, which misses our bar of 15%. That matched different peaks of MgO, so after seeing the spectra we set the scale here on ZnO alone. On it the miss is 0.5 eV (15%) with a whole hole in either functional, which is no fresh test. Half a hole does as well on the oxides, but gives no separate first peak in the hydroxide. The heights weren't checked, and we found no measured spectrum of a film like these or of a defect.", "series": "O K edges: oxygen vacancies in amorphous In–Zn oxide (In:Zn = 1:3)", "cell": {"name": "cell 7, site 129", "atoms_with_no_defect": "In18 Zn54 O81", "side_Å": 12.42, "film's_density_g/cm³": 6.03}, "charge": "+2", "metals_about_the_vacant_site_in_the_perfect_film": "InZn3", "atoms_within_4_Å_of_the_defect_or_described_below,_by_their_numbers_in_this_cell,_xyz_in_Å": "the vacant site: 0.00 0.00 0.00; Zn 32: -1.48 -1.41 -0.92; Zn 57: -0.13 0.53 2.35; Zn 36: 1.71 -1.62 -0.60; In 8: -0.36 2.61 -0.27; O 144: -0.05 -2.59 -0.70; O 117: 0.31 2.31 1.78; O 95: 1.97 -0.37 -2.19; O 91: -2.29 1.89 0.11; O 89: 0.77 -1.05 2.69; O 126: -0.26 1.98 -2.31; Zn 59: 0.30 0.18 -3.08; O 151: 3.12 -0.36 0.17; O 141: -0.88 -1.26 -2.79; O 142: 1.94 2.57 -0.33; O 116: -3.13 -0.76 -0.46; Zn 64: 2.88 1.08 -1.18; O 110: -1.88 1.03 2.94; O 79: 1.99 -3.02 0.84; In 7: 2.92 -1.09 2.15", "about_this_form": ["The perfect film here is a lower form of the cell, to which the search for this defect led."], "O": "atom 144", "is": "the most changed O within 4 Å", "neighbours_(and_how_many_O_each_metal_has)": "Zn at 1.86 Å (3 O), Zn at 1.95 Å (4 O), Zn at 2.02 Å (4 O), Zn at 2.12 Å (5 O)", "from_the_defect_Å": 2.69, "in_the_perfect_film": "Zn at 1.95 Å (4 O), Zn at 1.97 Å (4 O), Zn at 2.08 Å (5 O), Zn at 2.12 Å (5 O)", "moved_from_there_Å": 1.05, "initial-state_shift_in_r²SCAN_eV": 0.1, "of_which_the_change_from_the_perfect_film_eV": 0.61, "absorption_in_the_perfect_film": {"cross-section_in_Mb_at_every_0.5_eV_from_528_eV": {"r²SCAN, whole hole": "0.00 0.00 0.00 0.00 0.02 0.05 0.11 0.23 0.36 0.48 0.64 0.87 0.96 0.97 0.92 0.80 0.73 0.72 0.72 0.70 0.63 0.55 0.52 0.58 0.64 0.66 0.62 0.56 0.51 0.44 0.40 0.37 0.38 0.39 0.38 0.37 0.36 0.36 0.36 0.34 0.33", "r²SCAN, half a hole": "0.00 0.00 0.01 0.02 0.05 0.11 0.19 0.29 0.37 0.46 0.62 0.79 0.93 1.03 1.00 0.95 0.91 0.88 0.89 0.83 0.71 0.64 0.67 0.74 0.78 0.78 0.74 0.72 0.65 0.57 0.50 0.49 0.49 0.47 0.44 0.43 0.43 0.42 0.40 0.38 0.37", "LAK, whole hole": "0.00 0.00 0.00 0.00 0.02 0.05 0.13 0.24 0.37 0.48 0.66 0.89 0.96 0.94 0.86 0.75 0.71 0.70 0.69 0.67 0.60 0.53 0.51 0.56 0.62 0.62 0.58 0.53 0.48 0.43 0.39 0.37 0.37 0.37 0.37 0.37 0.36 0.35 0.35 0.34 0.32"}, "peaks_in_eV_(and_Mb)": {"r²SCAN, whole hole": "534.5 (0.97), 540.4 (0.66)", "r²SCAN, half a hole": "534.6 (1.03), 540.2 (0.79)", "LAK, whole hole": "534.0 (0.96), 540.2 (0.63)"}, "edge_eV": {"r²SCAN, whole hole": 531.58, "r²SCAN, half a hole": 531.3, "LAK, whole hole": 531.52}, "mean_energy_eV": {"r²SCAN, whole hole": 538.57, "r²SCAN, half a hole": 538.73, "LAK, whole hole": 538.52}}, "absorption_with_the_defect": {"cross-section_in_Mb_at_every_0.5_eV_from_528_eV": {"r²SCAN, whole hole": "0.00 0.00 0.00 0.00 0.01 0.04 0.12 0.27 0.46 0.61 0.69 0.77 0.93 0.95 0.83 0.75 0.66 0.58 0.55 0.61 0.62 0.52 0.44 0.43 0.46 0.53 0.52 0.48 0.48 0.54 0.62 0.62 0.55 0.50 0.47 0.50 0.58 0.59 0.55 0.49 0.42", "r²SCAN, half a hole": "0.00 0.00 0.00 0.00 0.02 0.08 0.18 0.34 0.49 0.58 0.64 0.79 0.94 1.00 1.00 0.92 0.79 0.70 0.72 0.78 0.72 0.61 0.56 0.52 0.55 0.56 0.54 0.51 0.55 0.66 0.74 0.70 0.62 0.56 0.56 0.63 0.68 0.69 0.65 0.56 0.50", "LAK, whole hole": "0.00 0.00 0.00 0.00 0.02 0.08 0.19 0.35 0.49 0.59 0.66 0.78 0.93 0.90 0.76 0.69 0.60 0.53 0.51 0.58 0.59 0.50 0.42 0.42 0.45 0.51 0.51 0.47 0.46 0.51 0.59 0.60 0.54 0.49 0.47 0.51 0.59 0.59 0.53 0.47 0.40"}, "peaks_in_eV_(and_Mb)": {"r²SCAN, whole hole": "534.3 (0.97), 537.8 (0.63), 540.7 (0.54), 543.2 (0.63), 546.3 (0.60)", "r²SCAN, half a hole": "534.8 (1.01), 537.5 (0.78), 540.4 (0.57), 543.1 (0.74), 546.2 (0.69)", "LAK, whole hole": "534.2 (0.95), 537.8 (0.60), 540.7 (0.52), 543.3 (0.60), 546.2 (0.60)"}, "edge_eV": {"r²SCAN, whole hole": 531.44, "r²SCAN, half a hole": 531.23, "LAK, whole hole": 531.21}, "mean_energy_eV": {"r²SCAN, whole hole": 539.15, "r²SCAN, half a hole": 539.25, "LAK, whole hole": 539.08}}, "change_from_the_perfect_film_eV": {"edge": {"r²SCAN, whole hole": -0.14, "r²SCAN, half a hole": -0.07, "LAK, whole hole": -0.31}, "mean energy": {"r²SCAN, whole hole": 0.58, "r²SCAN, half a hole": 0.52, "LAK, whole hole": 0.56}}, "run_times": ["r²SCAN ground state, with core levels and field gradients, in VASP, 2 runs (152 to 153 atoms): 430 to 478 s each on 16 vCPUs (Intel Xeon).", "r²SCAN single point with a core hole, and its absorption at that density, in VASP, 2 runs (152 to 153 atoms): 1,364 to 1,690 s each on 16 vCPUs (AMD EPYC, Intel Xeon).", "r²SCAN single point with half a core hole, and its absorption at that density, in VASP, 2 runs (152 to 153 atoms): 962 to 1,572 s each on 16 vCPUs (AMD EPYC, Intel Xeon).", "LAK single point with a core hole, and its absorption at that density, in VASP, 2 runs (152 to 153 atoms): 1,704 to 1,957 s each on 16 vCPUs (AMD EPYC).", "LAK ground state, with core levels and field gradients, in VASP, 2 runs (152 to 153 atoms): 416 to 674 s each on 16 vCPUs (AMD EPYC, Intel Xeon)."]}